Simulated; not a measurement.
{"formula": "MgIn2Sn2", "space_group": "P4/mbm", "property": "band gap", "method": {"name": "HSE06, without phonons or spin–orbit coupling", "program": "dft", "known_error": "In our tests HSE06 closed several narrow gaps, of up to 0.3 eV, and an optical one of 0.75 eV. A zero can also be false where the real crystal has a lower symmetry."}, "notes": ["The remaining notes are on the crystal's structure and ground state.", "r²SCAN puts grey tin, the reference for Sn, about 0.1 eV per atom too far below white tin, the metal (against the real difference in Mehl et al., arXiv:2010.07168). So a metal's formation energy can be about 0.1 eV too high for each Sn atom, as our fit to measured intermetallics also finds, with a wide scatter. That changes its energy above the hull only where elemental Sn is a competing phase."], "values": {"band_gap_eV": 0.0, "band_gap_with_spin_orbit_eV": null}, "structure": {"cell": {"a": 7.73, "c": 4.529}, "sites": [["Mg", "2a", 0, 0, 0], ["In", "4h", 0.1707, 0.6707, 0.5], ["Sn", "4g", 0.3636, 0.8636, 0]], "relaxed_in": "r²SCAN", "starting_structure": "a calculated one from the Alexandria database"}, "ground_state": {"method": "r²SCAN", "program": "dft", "energy_above_hull_meV_per_atom": 152, "band_gap_eV": 0.0, "band_gap_with_spin_orbit_eV": 0.0, "magnetic_order": "none"}, "notes_on_the_results": {"notes": ["HSE06 with spin–orbit coupling wasn't run, since so plain a metal would have no gap with it either.", "The remaining notes are on the crystal's structure and ground state.", "Another structure of this formula, one from Alexandria in space group C2/m, lies 54 meV per atom below the crystal."]}, "run_times": {"this_property": ["HSE06 single point with band energies (10 atoms, 54 k-points, bands at 8 k-points): 23 s on 16 vCPUs (Intel Xeon)."]}}